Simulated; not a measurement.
{"formula": "Mo3P", "space_group": "I-42m", "property": "surface energy and work function", "of": {"face": "(1 1 0)", "termination": "Mo, with 2 Mo at 0.33 Å beneath it as cut"}, "method": {"name": "r²SCAN on a slab", "program": "dft", "known_error": "In our r²SCAN tests, work functions were 0.2 eV too low on average and up to 0.7 (37 faces of 16 crystals), and five elements' mean surface energies within 21% of measurement; compounds' are untested."}, "notes": ["The surface stress is rough: in our test on one face of a metal, it went from 0.8 to 1.9 N/m with the mesh and the thickness.", "The cut breaks 41.9 Mo–Mo (2.76 to 3.18 Å) and 12.0 Mo–P (2.49 Å) bonds per nm², for the two new faces together.", "The slab is bare and stoichiometric. A learned potential (PET-OMat) chose its cut and starting positions, from which r²SCAN relaxed it. A reconstruction may have been missed, and no other thickness was tried."], "values": {"surface_energy_J_per_m2": 1.79, "work_function_eV": 4.06, "tensile_surface_stress_averaged_over_directions_N_per_m": 0.2, "outer_atoms_move_out_from_slab_middle_A": {"Mo": -0.38}}, "structure": {"cell": {"a": 9.799, "c": 4.817}, "sites": [["Mo", "8f", 0.355, 0, 0], ["Mo", "8i", 0.0923, 0.0923, 0.2334], ["Mo", "8i", 0.2012, 0.2012, 0.7334], ["P", "8g", 0.2915, 0, 0.5]], "relaxed_in": "r²SCAN", "starting_structure": "a measured one from the Crystallography Open Database", "slab": {"atoms": 32, "thickness_A": 13.9, "surface_cell": {"a": 4.82, "b": 7.34, "gamma": 70.8}}}, "ground_state": {"method": "r²SCAN", "program": "dft", "energy_above_hull_meV_per_atom": 0, "magnetic_order": "none"}, "run_times": {"this_property": ["The learned potential PET-OMat, first guess at the structure, which DFT may not use (16 atoms): 8 s on 4 vCPUs (AMD EPYC).", "The learned potential PET-OMat, screening and relaxations of candidate slabs, 3 runs (at most 112 atoms): from 2.3 min (1 face) to 3.4 min (13 faces) on 16 vCPUs (AMD EPYC), summing to 8.4 min.", "r²SCAN relaxation in a fixed cell, 4 runs (cell with vacuum): from 48 s (32 atoms, 64 k-points, 6 steps) to 5.4 min (96 atoms, 16 k-points, 9 steps) on 16 vCPUs (AMD EPYC), summing to 9.3 min.", "r²SCAN single point, 8 runs: from 35 s (16 atoms, 960 k-points) to 3.2 min (96 atoms, 30 k-points, cell with vacuum) on 16 vCPUs (AMD EPYC), summing to 12 min.", "Together these used 7.8 vCPU-hours.", "These runs were for 4 cuts of its faces together."]}}